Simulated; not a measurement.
{"formula": "SrScTiPt2", "space_group": "I-4m2", "property": "Bader charges", "method": {"name": "r²SCAN, with Bader's analysis of the density", "program": "our DFT code", "known_error": "In our tests on over 100 crystals, our DFT code's and VASP's mean charges of an element differed by 0.01 e in the median, and by about 0.3 e at most, in perchlorates, where our DFT code's match a calculation with all the electrons."}, "notes": ["A Bader charge is not an oxidation state: in a salt it's usually smaller, and in an alloy it also counts how the atoms share the space.", "Our own script averages the atoms' charges, and gives any maximum of the density on a bond between two like atoms of a non-metal or metalloid to those atoms.", "Electrons between the atoms, as in an electride, count as an atom's unless the density has a maximum there.", "The values leave out spin–orbit coupling."], "caution": "The crystal's structure or ground state is in some doubt; see the notes after the results.", "values": {"mean_charges_e": {"Sr": 1.36, "Sc": 1.52, "Ti": 1.31, "Pt": -2.09}, "mean_basin_volumes_Å3": {"Sr": 19.2, "Sc": 11.5, "Ti": 12.6, "Pt": 33.6}}, "structure": {"cell": {"a": 4.479, "c": 11.021}, "sites": [["Sr", "2a", 0, 0, 0], ["Sc", "2c", 0, 0.5, 0.25], ["Ti", "2d", 0, 0.5, 0.75], ["Pt", "4e", 0, 0, 0.3771]], "relaxed_in": "r²SCAN", "starting_structure": "a calculated one from the Alexandria database"}, "ground_state": {"method": "r²SCAN", "program": "our DFT code", "energy_above_hull_meV_per_atom": 55, "magnetic_order": "antiferromagnetic", "kind_of_order_is_decided_in_this_method": false}, "notes_on_the_results": {"notes": ["The remaining notes are on the crystal's structure and ground state.", "The magnetic order is undecided, since the lowest states are too close to rank with confidence. DFT often gives a metal weak moments that the real one lacks, so this one's may not be real."]}, "run_times": {"this_property": ["Our DFT code, r²SCAN single point with Bader charges (10 atoms, 432 k-points, spin-polarised): 61 s on 16 vCPUs (AMD EPYC)."]}}